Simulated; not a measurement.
{"formula": "CoFe3Sb2(PO4)6", "space_group": "R3", "property": "band gap", "method": {"name": "HSE06, without phonons or spin–orbit coupling, but for the values that name the coupling", "program": "dft", "known_error": "In our tests on 44 magnetic insulators of 3d metals, HSE06 missed the measured gap, mostly an edge of absorption, by 0.7 eV on average, and was usually too wide."}, "notes": ["Excitations within a partly filled d shell can absorb light far below this gap.", "That is with the moments along c, and is only an estimate, since a magnet's band edges may be other states in the two methods.", "Coordinates of k are in the reciprocal axes of the conventional cell.", "The remaining notes are on the crystal's structure and ground state.", "r²SCAN+U can choose the wrong magnetic order, or give one to a crystal that really has none."], "caution": "The crystal's structure or ground state is in some doubt; see the notes after the results.", "structure": {"cell": {"a": 8.559, "c": 22.324}, "sites": [["Co", "3a", 0, 0, 0.0129], ["Fe", "3a", 0, 0, 0.207], ["Fe", "3a", 0, 0, 0.5097], ["Fe", "3a", 0, 0, 0.7075], ["Sb", "3a", 0, 0, 0.3716], ["Sb", "3a", 0, 0, 0.8775], ["P", "9b", 0.0016, 0.2906, 0.1025], ["P", "9b", -0.0008, 0.7081, 0.6033], ["O", "9b", 0.0422, 0.2174, 0.0453], ["O", "9b", 0.0221, 0.8137, 0.5457], ["O", "9b", -0.0047, 0.816, 0.2652], ["O", "9b", 0.0377, 0.1989, 0.7649], ["O", "9b", 0.149, 0.6894, 0.3261], ["O", "9b", 0.1338, 0.4747, 0.8261], ["O", "9b", 0.1653, 0.4937, 0.1038], ["O", "9b", 0.1864, 0.7091, 0.6074]], "relaxed_in": "r²SCAN+U (U = 2.3 eV on Co and 2.5 eV on Fe)", "starting_structure": "a calculated one from the Materials Project"}, "values": {"band_gap_eV": 2.74, "gap_type": "direct", "valence_top_at": "Γ", "conduction_bottom_at": "Γ", "least_direct_gap_eV": 2.74, "band_gap_with_spin_orbit_eV": 2.68, "sizes_of_the_largest_moments_within_atomic_spheres_μB": {"Fe": 4.14, "Co": 3.04, "O": 0.14}}, "ground_state": {"method": "r²SCAN+U", "program": "dft", "energy_above_hull_meV_per_atom": 73, "band_gap_eV": 1.53, "band_gap_with_spin_orbit_eV": 1.47, "magnetic_order": "ferrimagnetic", "kind_of_order_is_decided_in_this_method": false}, "notes_on_the_results": {"notes": ["Both edges belong to the majority spin.", "The conduction bands are as low at the zone-boundary point k = (0, 0.5, 1), to within 0.01 eV.", "The gap with spin–orbit coupling is HSE06's, less the 0.06 eV that the coupling takes from the gap in r²SCAN+U on this structure.", "The remaining notes are on the crystal's structure and ground state.", "The crystal's relaxation moved far from the starting structure."]}, "run_times": {"this_property": ["HSE06 single point with band energies (36 atoms, 16 k-points, bands at 4 k-points, spin-polarised): 2.5 min on 16 vCPUs (AMD EPYC)."]}}